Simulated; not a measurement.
{"formula": "Tl3Ba2NpS6", "space_group": "C2/m", "property": "effective masses", "method": {"name": "r²SCAN+rVV10 without spin–orbit coupling or phonons, as the bare bands' conductivity masses, averaged over each edge's carriers at 300 K", "program": "The DFT code and BoltzTraP2 26.3.1", "known_error": "We have no test on magnets or on bands as narrow as its electrons', whose masses depend strongly on the functional, and whose real carriers often hop as small polarons."}, "notes": ["A carrier's mass is the harmonic mean over directions.", "The distance to the next band is the least at one k-point, among the states within 0.1 eV of the edge.", "The masses are averaged over magnetic domains.", "The moments are held in their order, which a real crystal may have lost at 300 K. Another order, even of nearly the same energy, can halve or double a heavy mass.", "In reality an actinide's 5f bands are much changed by spin–orbit coupling and by correlation, which are left out, so the figures for any edge that is made of them are only a rough guide.", "The remaining notes are on the crystal's structure and ground state.", "A partly filled 5f shell has several states in r²SCAN, and a calculation can end in one that is up to 0.1 eV per atom above the lowest, with another gap and another ranking of the magnetic orders.", "The ground state's moments on neptunium are the spins alone, without the orbital moments that spin–orbit coupling brings. The real moments on neptunium, and their order, may be quite different, or they may vanish.", "r²SCAN puts the filled 5f levels of neptunium too high and the empty ones too low, so the real gap may be much wider than r²SCAN's.", "r²SCAN+rVV10 can choose the wrong magnetic order, or give one to a crystal that really has none."], "caution": "Some of these results are doubtful; see the notes after them.", "values": {"electron_mass_mₑ": 5.6, "electron_masses_by_direction_mₑ": {"normal to the ab plane": 4.1, "along b": 4.2, "along a": 18}, "electron_density_of_states_mass_mₑ": 5.8, "effective_density_of_conduction_states_at_300_K_per_cm3": 3.5e+20, "distance_to_the_next_conduction_band_of_its_spin_eV": 0.1, "hole_mass_mₑ": 2.6, "hole_masses_by_direction_mₑ": {"at 5° from c": 1.3, "along b": 3.6, "at 5° from the normal to the bc plane": 9.4}, "hole_density_of_states_mass_mₑ": 3.3, "effective_density_of_valence_states_at_300_K_per_cm3": 1.5e+20, "distance_to_the_next_valence_band_of_its_spin_eV": 0.31}, "structure": {"cell": {"a": 7.666, "b": 13.083, "c": 7.503, "beta": 109.15}, "sites": [["Tl", "2a", 0, 0, 0], ["Tl", "4g", 0, 0.3376, 0], ["Ba", "4h", 0, 0.1654, 0.5], ["Np", "2d", 0, 0.5, 0.5], ["S", "4i", 0.2858, 0, 0.7272], ["S", "8j", 0.2117, 0.3602, 0.7073]], "relaxed_in": "r²SCAN+rVV10", "starting_structure": "a calculated one from the Alexandria database"}, "ground_state": {"method": "r²SCAN+rVV10", "program": "dft", "energy_above_hull_meV_per_atom": 54, "magnetic_order": "antiferromagnetic"}, "notes_on_the_results": {"notes": ["The gap of these bands, 0.73 eV, is well under HSE06's, 1.44, so their edges may be other states than the real ones, or have other shapes.", "The magnetic cell is twice as large as the crystal's primitive cell. That folds the bands, so the next band can be the same one, brought from another wavevector."]}, "run_times": {"this_property": ["r²SCAN+rVV10 single point with band energies, 6 runs (24 atoms, 90 k-points, spin-polarised): from 7.9 min (bands at 46 k-points) to 14 min (bands at 250 k-points) on 16 vCPUs (AMD EPYC), summing to 66 min.", "BoltzTraP2, band interpolation and Boltzmann transport (24 atoms, 14 bands, 535 irreducible k-points): 7 s on 4 vCPUs (AMD EPYC).", "Together these used 17 vCPU-hours."]}}